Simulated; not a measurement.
{"title": "Further dissociation, on bare Cu(111): first Ti(NMe₂)₄ dissociates at its bond to NMe₂; and in this step the fragment gives NMe₂ to the face", "sort": "further dissociation", "process": "Steps of this sort occur in chemical vapour and atomic layer deposition. These molecules and this surface are one of many combinations that were calculated for comparison, and need not be a working process.", "equation": "Ti(NMe₂)₃* → Ti(NMe₂)₂* + NMe₂*", "notation": "A star marks what is bound to the surface. NMe₂ is dimethylamido.", "surface": "bare Cu(111), carrying the product of Ti(NMe₂)₄ → Ti(NMe₂)₃* + NMe₂*. Its Ti atom is bonded to three Cu of the face's own", "molecules": ["Ti(NMe₂)₄, tetrakis(dimethylamido)titanium (TDMAT)"], "series": [{"series": "on several surfaces: first Ti(NMe₂)₄ dissociates at its bond to NMe₂; and in this step the fragment gives NMe₂ to the face", "what_changes": "the surface", "here": "bare Cu(111)"}, {"series": "on bare Cu(111): first TiL₄ dissociates at its bond to L; and in this step the fragment gives L to the face", "what_changes": "the ligand L", "here": "NMe₂"}, {"series": "on bare Cu(111): Ti(NMe₂)₄ loses one NMe₂ after another, the first as it arrives from the gas", "what_changes": "the number of ligands already lost", "here": 1}], "method": {"slab": "The slab was cut from the bulk crystal, with 4 atomic layers. The lowest 2 are held at the bulk's places. The cell has r²SCAN+rVV10's own lattice constants. For this record DFT relaxed all but the 32 held atoms of the slab's 101 (Cu₆₄TiC₈H₂₄N₄), in a periodic cell of 10.07 by 10.07 Å at 120° (0.88 nm²) that is 25 Å high.", "dft": "Plane-wave PAW DFT in our DFT code, with a cutoff of 510 eV (around which the plane waves fade out), a 4×4 mesh of k-points shifted from Γ by 0.5 and 0.5 of a step, Gaussian smearing of 0.2 eV and a dipole correction. Structures were converged on r²SCAN+rVV10's own forces, to 0.03 eV/Å unless a doubt says otherwise, by our optimiser, in which a learned potential only chooses the next point. Each energy is then a single point with a search for lower electronic states, magnetic ones included. The values in rev-vdW-DF2 and RPBE are such single points on r²SCAN+rVV10's structures, and not those methods' own minima or saddles. RPBE has no dispersion term, so can put a state that dispersion binds, as it does a large adsorbed molecule, far too high.", "search": "Paths were searched with the potential PET-MAD (PET-MAD-S 1.6, learned from r²SCAN without spin), with D3(BJ) added. From 9 choices of reacting atoms it relaxed 213 poses with the bonds half made, tried to climb from 26 of them to saddles, and drove the bonds from 20 other starts, and found 16 paths, repeats included. The choices were of these sorts: towards a Cu atom bonded to nine Cu and one Ti; towards a Cu atom bonded to nine Cu. A second learned potential made 140 further searches for saddles. The path that is given began as the second potential's proposal. 8 of the lowest paths were then tried in DFT. The record gives one that runs downhill from the gas if there is one, and otherwise the lowest, preferring those without side reactions. Each saddle has a negative curvature in DFT, and was followed down on both sides. A lower path, or another reaction altogether, may exist.", "zero_point_terms": "They are harmonic, from the vibrations of 14 atoms at and around the reacting bonds, with all the others held. Each is for r²SCAN+rVV10's own states, and needn't suit a method whose value is between others.", "warnings": "The optimiser's points go through the program's interface for dynamics, which can warn of a trajectory's energy whenever the search jumps to an unrelated structure. A real change of electronic state at a given structure shows against its single point, and is then listed as a doubt."}, "known_errors": ["This sort of step hasn't been checked against measurements. Where 17 of our saddles' energies from the gas were set against experiments, mostly for small molecules on silicon and metals, r²SCAN+rVV10 was off by 0.38 eV on average (70% of their mean size), and too low in 16. On the same structures the error was 0.30 eV (55%) in rev-vdW-DF2, 0.28 eV (51%) in RPBE.", "In 97 random steps of this kind, searched with one potential, a second search with twice the tries found a path more than 0.1 eV lower, or one with no barrier, in 16, where barriers averaged 0.9 eV. Three slower ones hadn't ended, and neither search can find a mechanism that wasn't among its routes.", "On our structures, mostly of non-metals, VASP's single points repeated 133 of r²SCAN+rVV10's barriers to 0.008 eV on average (1% of their mean size), and 159 reaction energies to 0.012 eV (1%). A finer k-mesh moved such values by under 0.01 eV on average (under 1%), and by 0.17 eV at most.", "Energies are electronic ones, extrapolated to no smearing, with no zero-point, thermal or entropy terms and no spin–orbit coupling. They hold for this slab and coverage, and the slab's size wasn't varied for this case."], "doubts": ["Some of these results are doubtful; see the notes after them."], "reacting_bonds": {"site_and_mechanism": "towards a Cu atom bonded to nine Cu and one Ti", "bonds_to_break": ["Ti65–N76"], "pairs_that_the_search_drew_together": ["N76–Cu50"]}, "outcome": "One saddle was found on the path.", "values": [{"quantity": "barrier", "definition": "The energy of the saddle less that of the surface before the step.", "eV": {"r²SCAN+rVV10": 1.52, "rev-vdW-DF2": 1.63, "RPBE": 2.07}, "agreement": "The slab's 2 methods with dispersion span 0.11 eV, or 7% of r²SCAN+rVV10's value.", "zero_point_term_to_add_eV": {"r²SCAN+rVV10": -0.04}}, {"quantity": "reverse barrier", "definition": "The energy of the saddle less that of the path's end.", "eV": {"r²SCAN+rVV10": 0.11, "rev-vdW-DF2": 0.09, "RPBE": 0.05}, "agreement": "The slab's 2 methods with dispersion span 0.02 eV, or 18% of r²SCAN+rVV10's value.", "zero_point_term_to_add_eV": {"r²SCAN+rVV10": -0.03}}, {"quantity": "reaction energy", "definition": "The energy of the path's end less that of the surface before the step. It's negative where the step releases energy. The product is the minimum in which this path ends, and may not be the lowest.", "eV": {"r²SCAN+rVV10": 1.41, "rev-vdW-DF2": 1.54, "RPBE": 2.02}, "agreement": "The slab's 2 methods with dispersion agree on the sign, and span 0.13 eV, or 9% of r²SCAN+rVV10's value. RPBE, without dispersion, has the same sign as r²SCAN+rVV10.", "zero_point_term_to_add_eV": {"r²SCAN+rVV10": -0.01}}], "notes": ["A separate search over sites and conformers found no product of this equation alone that lies more than 0.05 eV below this path's.", "No rate is given, since the barrier or the vibrations that were calculated don't support one."], "states": {"about": "All of these are r²SCAN+rVV10's, unless a key names another method. An atom's number is its place in the cell, and a bonded neighbour is any atom within about 1.3 times the sum of the covalent radii, which at a saddle can be a mere contact. Energies count from the surface before the step, with any arriving gas far away. An imaginary wavenumber is from DFT's curvature along a direction that the optimiser's model gave, so its size is a lower limit. Atoms' moments are Hirshfeld's. A d band's centre is taken from 10 eV below the Fermi level to 5 eV above. The dipole is the whole cell's, and is positive where its positive end is on top.", "in_order": [{"state": "the surface before the step", "is": "a minimum", "energy_eV": 0.0, "lengths_Å": {"Ti65–N76": 1.9, "N76–Cu50": 3.7}, "bonded_neighbours_Å": {"Cu50": "9 Cu at 2.46 to 2.55", "Ti65": "N85 1.89, N76 1.90, N94 1.90, Cu49 2.64", "N76": "C75 1.45, C77 1.45, Ti65 1.90"}, "bader_charges_e": {"Cu50": -0.07, "Ti65": 1.92, "N76": -1.19}, "work_function_eV": 3.28, "d_band_centres_from_the_fermi_level_eV": {"Cu50": -2.76, "Ti65": 0.77}, "dipole_e_Å": 0.81}, {"state": "the path's start", "is": "a minimum", "energy_eV": 0.0, "lengths_Å": {"Ti65–N76": 1.9, "N76–Cu50": 3.33}}, {"state": "the saddle", "is": "a saddle", "energy_eV": 1.52, "lengths_Å": {"Ti65–N76": 3.36, "N76–Cu50": 2.05}, "imaginary_wavenumber_per_cm": 35, "bonded_neighbours_Å": {"Cu50": "N76 2.05, 9 Cu at 2.50 to 2.71", "Ti65": "N85 1.88, N94 1.91, H79 2.10, Cu49 2.40, C75 2.63, C86 2.66", "N76": "C75 1.44, C77 1.46, Cu50 2.05, Cu62 2.06"}, "bader_charges_e": {"Cu50": 0.15, "Ti65": 1.76, "N76": -1.1}, "moments_muB": {"cell": 0.31, "Cu50": 0.0, "Ti65": 0.32, "N76": 0.01}, "work_function_eV": 2.98, "dipole_e_Å": 0.96, "other_bonds_since_the_reactants": "Cu62–N76 and Ti65–H79 formed"}, {"state": "the path's end", "is": "a minimum", "energy_eV": 1.41, "lengths_Å": {"Ti65–N76": 4.25, "N76–Cu50": 2.04}, "bonded_neighbours_Å": {"Cu50": "N76 2.04, 9 Cu at 2.49 to 2.64", "Ti65": "N85 1.87, N94 1.92, Cu49 2.46, Cu52 2.61, Cu53 2.97, Cu64 3.09, C86 2.57", "N76": "C75 1.45, C77 1.45, Cu62 2.02, Cu50 2.04"}, "bader_charges_e": {"Cu50": 0.19, "Ti65": 1.74, "N76": -1.11}, "moments_muB": {"cell": 0.31, "Cu50": 0.0, "Ti65": 0.28, "N76": 0.0}, "work_function_eV": 3.19, "dipole_e_Å": 0.86, "other_bonds_since_the_reactants": "Cu52–Ti65, Cu53–Ti65, Cu62–N76 and Cu64–Ti65 formed"}]}, "structures": {"about": "Positions in Å of the reacting groups and the atoms that hold them, with the vacuum along +z. The slab is periodic in its plane, so two bonded atoms may be printed a cell apart. The minima and saddles are r²SCAN+rVV10's.", "the path's start": "Cu49 10.07 5.82 12.14; Cu50 8.82 7.97 12.17; Cu52 11.31 3.65 12.13; Cu53 12.55 5.85 12.16; Cu62 6.29 8.03 12.12; Cu64 8.80 3.65 12.16; Ti65 10.29 6.27 14.73; C75 7.51 6.87 15.21; N76 8.86 7.31 15.43; C77 8.91 8.43 16.34; H79 7.01 6.62 16.17; N85 10.04 4.53 15.44; C86 11.14 3.61 15.29; N94 11.80 6.96 15.66", "the saddle": "Cu49 10.07 5.83 12.00; Cu50 8.83 7.98 12.37; Cu52 11.29 3.69 12.17; Cu53 12.53 5.85 12.18; Cu62 6.30 8.02 12.33; Cu64 8.81 3.65 12.15; Ti65 10.06 5.76 14.40; C75 7.67 6.78 14.80; N76 7.55 7.94 13.97; C77 7.45 9.08 14.87; H79 8.59 6.82 15.45; N85 9.51 4.17 15.23; C86 10.73 3.41 15.45; N94 11.18 6.73 15.61", "the path's end": "Cu49 10.05 5.85 12.05; Cu50 8.79 7.99 12.29; Cu52 11.34 3.67 12.14; Cu53 12.54 5.83 12.15; Cu62 6.27 8.04 12.34; Cu64 8.84 3.65 12.16; Ti65 10.64 5.00 14.28; C75 7.64 6.69 14.70; N76 7.55 7.89 13.90; C77 7.69 9.00 14.83; H79 8.67 6.54 15.11; N85 9.60 3.73 15.18; C86 10.62 2.78 15.56; N94 11.50 6.05 15.62"}, "notes_on_the_results": {"doubts": ["At the saddle none of the step's own bonds is clearly forming or breaking: each is either well beyond a bond's length or little changed by the unstable mode, in which Ti65 moves most. So it's either a very loose saddle or that of another motion on the way, such as a group's turning. Values that rest on it are this path's, and a better path may lie lower.", "The single point of the saddle has a force of 0.09 eV/Å, where the run that made its structure had 0.01. That run had no spin, and the single point has moments."]}, "run_times": ["search for the lowest product with the learned potential PET-MAD and D3(BJ), 2 runs (101 atoms): 844 to 925 s each on 16 vCPUs (AMD EPYC).", "first guesses at the step's saddles with the learned potential PET-MAD and D3(BJ), 2 runs (101 atoms): 478 to 507 s each on 16 vCPUs (AMD EPYC).", "relaxations with a learned potential, and not DFT, 2 runs (101 atoms): 41 to 50 s each on one shared H100.", "checks of the proposed structures with the learned potential PET-MAD and D3(BJ), 3 runs (101 atoms): 26 to 221 s each on 8 vCPUs (AMD EPYC, Intel Xeon).", "r²SCAN+rVV10 relaxation in our DFT code, with the learned potential PET-MAD choosing the steps, 11 runs (64 to 101 atoms): 72 to 1,019 s each on 16 vCPUs (AMD EPYC, Intel Xeon).", "r²SCAN+rVV10 single point in our DFT code, with a search for lower electronic states, 14 runs (64 to 101 atoms): 537 to 2,067 s each on 16 vCPUs (AMD EPYC, Intel Xeon).", "r²SCAN+rVV10 relaxation of a molecule in our DFT code, with the learned potential PET-MAD choosing the steps (37 atoms): 38 s on 16 vCPUs (AMD EPYC).", "r²SCAN+rVV10 single point of a molecule in our DFT code, with a search for lower electronic states (37 atoms): 40 s on 16 vCPUs (AMD EPYC).", "search for the step's paths with the learned potential PET-MAD and D3(BJ) (101 atoms): 5,700 s on 16 vCPUs (AMD EPYC).", "searches for saddles and their ends with a learned potential, and not DFT, 3 runs (101 atoms): 22 to 308 s each on one shared H100.", "turning groups about their bonds, with no energies: 3 s on 4 vCPUs (AMD EPYC).", "r²SCAN+rVV10 search for saddles and their ends in our DFT code, with the learned potential PET-MAD choosing the steps (101 atoms): 26,113 s on 16 vCPUs (Intel Xeon).", "rev-vdW-DF2 single point in our DFT code, with a search for lower electronic states (101 atoms): 556 s on 16 vCPUs (Intel Xeon 6975P-C).", "RPBE single point in our DFT code, with a search for lower electronic states (101 atoms): 652 s on 16 vCPUs (AMD EPYC 9755).", "rev-vdW-DF2 single points on 2 structures in our DFT code, with a search for lower electronic states (101 atoms): 454 s on 32 vCPUs (AMD EPYC).", "RPBE single points on 2 structures in our DFT code, with a search for lower electronic states (101 atoms): 761 s on 32 vCPUs (Intel Xeon).", "r²SCAN+rVV10 force constants by finite differences in our DFT code, 3 runs (101 atoms): 6,210 to 10,893 s each on 16 vCPUs (AMD EPYC 9755, Intel Xeon)."]}